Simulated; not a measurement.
{"formula": "Sc3Ga2Ge3", "space_group": "I4cm", "property": "electric field gradients and quadrupole couplings", "method": {"name": "r²SCAN", "program": "dft", "known_error": "In our tests on 74 crystals, 83 quadrupole couplings of various elements lay typically 10% from the measured ones, and within 25% four times in five, though small ones can be far off."}, "notes": ["The gradients are for atoms at rest. Vzz is the tensor's principal value of largest size. A coupling is the size of eQVzz/h, for the isotope's tabulated quadrupole moment Q (Stone, IAEA, INDC(NDS)-0833, 2021). A site's number counts its element's sites in the structure's order."], "values": {"sites": {"Sc1": {"Vzz_1e21_V_per_m2": -2.63, "asymmetry": 0.0, "isotope": "45Sc", "quadrupole_coupling_size_MHz": 14.0, "highest_NQR_line_MHz": 3.0}, "Sc2": {"Vzz_1e21_V_per_m2": 1.64, "asymmetry": 0.31, "isotope": "45Sc", "quadrupole_coupling_size_MHz": 8.73, "highest_NQR_line_MHz": 1.85}, "Ga": {"Vzz_1e21_V_per_m2": 1.9, "asymmetry": 0.42, "Vzz_axis": "at 50° to its shortest bond (to Ge)", "isotope": "69Ga", "quadrupole_coupling_size_MHz": 7.86, "highest_NQR_line_MHz": 4.04}, "Ge1": {"Vzz_1e21_V_per_m2": -2.63, "asymmetry": 0.0, "isotope": "73Ge", "quadrupole_coupling_size_MHz": 12.5, "highest_NQR_line_MHz": 2.08}, "Ge2": {"Vzz_1e21_V_per_m2": -4.17, "asymmetry": 0.69, "isotope": "73Ge", "quadrupole_coupling_size_MHz": 19.8, "highest_NQR_line_MHz": 3.17}}}, "structure": {"cell": {"a": 7.483, "c": 10.403}, "sites": [["Sc", "4a", 0, 0, 0], ["Sc", "8c", 0.1594, 0.6594, 0.2344], ["Ga", "8c", 0.1404, 0.6404, 0.918], ["Ge", "4a", 0, 0, 0.2509], ["Ge", "8c", 0.1499, 0.6499, 0.5511]], "relaxed_in": "r²SCAN", "starting_structure": "a calculated one, made by putting other elements into a structure from the Materials Project or the Crystallography Open Database and relaxing it with the learned potential PET-OMat"}, "ground_state": {"method": "r²SCAN", "program": "dft", "energy_above_hull_meV_per_atom": 35, "magnetic_order": "none"}, "notes_on_the_results": {"notes": ["By Löwdin's projections, Ga's p orbital along the axis of Vzz holds 0.68 electrons, and the two across it 0.79 each on average. These counts move charge from anions to cations, so they compare only between sites with like neighbours, and to about 0.03 electron. In our tests an imbalance of under 0.2 electron followed the gradient poorly.", "At Sc1, Sc2, Ge1 and Ge2, a coarser mesh of k-points may change the gradient by up to a quarter, or by 0.04 × 10²¹ V/m² where it is small."]}, "run_times": {"this_property": ["r²SCAN single point with electric field gradients (16 atoms, 9×9×9 k-mesh): 32 s on 16 vCPUs (Intel Xeon).", "r²SCAN single point with electric field gradients (16 atoms, 7×7×7 k-mesh): 87 s on 4 vCPUs (Intel Xeon).", "r²SCAN single point (16 atoms, 7×7×7 k-mesh): 2.1 min on 4 vCPUs (Intel Xeon).", "Together these used 23 vCPU-minutes."]}}